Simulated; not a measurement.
{"formula": "Ag3OF2", "space_group": "C2/m", "property": "relaxed structure and formation energy", "method": {"name": "r²SCAN", "program": "dft", "known_error": "On oxides and halides in our tests, it missed measured formation enthalpies by 0.07 eV per atom and volumes by 1% on average. Its competing phases and elements may have used any of our builds. Put on one zero, their energies agreed within 0.13 meV per atom in nine of ten, but about one magnetic run in fifty ended in another state."}, "notes": ["A learned potential took the relaxation's first steps, and DFT finished it. No distortion of lower symmetry was looked for, except any that an order of spins or orbitals brings, so the crystal may be unstable against one.", "The hull is built from a list of measured and predicted phases of these elements, in the same method. Most of those were relaxed by a learned potential and then loosely by DFT, which in a few left the potential's cell as it was.", "In our tests the cohesive energies of 22 transition metals missed by 0.4 eV per atom on average, and a compound carries its elements' errors in proportion.", "A label such as Ag1 counts that element's sites, in the structure's order.", "The formation energy is relative to fcc Ag, O₂ molecules and F₂ molecules.", "Its gap is called direct or indirect in the zone of the magnetic cell, which is twice as large as the crystal's primitive cell and folds its bands.", "r²SCAN can choose the wrong magnetic order, or give one to a crystal that really has none."], "caution": "Some of these results are doubtful; see the notes after them.", "values": {"formation_energy_eV_per_atom": -0.782, "energy_above_hull_meV_per_atom": 44, "cohesive_energy_eV_per_atom": 2.98, "band_gap_eV": 0.25, "gap_is_direct": false, "least_direct_gap_eV": 0.47, "density_g_per_cm3": 7.41, "volume_Å3_per_atom": 14.11, "magnetic_order": "antiferromagnetic", "kind_of_order_is_decided_in_this_method": true, "net_moment_μB_per_formula_unit": 0.0, "dimensions_of_bonding": 3, "is_polar": false, "nearest_neighbours_Å": {"Ag–O": 2.17, "Ag–F": 2.22}, "neighbours": {"Ag1": "4 F at 2.50 Å and 2 O at 2.74 Å [AgF₄O₂ octahedron, angles 73 to 107°]", "Ag2": "2 O at 2.19 Å (180° apart) and 4 F at 2.71 Å", "Ag3": "2 O at 2.17 Å and 4 F (2 at 2.22 and 2 at 2.62 Å) [AgO₂F₄ octahedron, uneven bonds, angles 82 to 102°]", "Ag4": "2 O at 2.37 Å, 4 F (2 at 2.41 and 2 at 2.50 Å) and 1 Ag at 2.96 Å [AgO₂F₄ octahedron, angles 81 to 103°]", "O": "6 Ag (5 at 2.17 to 2.37 and 1 at 2.74 Å)", "F": "6 Ag at 2.22 to 2.71 Å"}, "lowest_mixture_of_other_formulas": [{"formula": "Ag5F4", "space_group": "C2/m", "share_of_atoms": 0.75, "formation_energy_eV_per_atom": -1.064, "structure_is_from": "our own calculations"}, {"formula": "AgO", "space_group": "P2_1/c", "share_of_atoms": 0.167, "formation_energy_eV_per_atom": -0.156, "structure_is_from": "the Materials Project"}, {"formula": "O2", "space_group": "C2/m", "share_of_atoms": 0.083, "formation_energy_eV_per_atom": -0.028, "structure_is_from": "the Materials Project"}], "energy_above_that_mixture_meV_per_atom": 44}, "structure": {"cell": {"a": 5.909, "b": 10.424, "c": 5.937, "beta": 112.17}, "sites": [["Ag", "2a", 0, 0, 0], ["Ag", "2d", 0, 0.5, 0.5], ["Ag", "4g", 0, 0.3498, 0], ["Ag", "4h", 0, 0.1422, 0.5], ["O", "4i", 0.3057, 0, 0.7489], ["F", "8j", 0.2134, 0.1929, 0.2371]], "relaxed_in": "r²SCAN", "before_relaxation": {"source": "a calculated one from the Alexandria database", "space_group": "Immm", "cell": {"a": 3.302, "b": 5.019, "c": 10.644}, "sites": [["Ag", "2a", 0, 0, 0], ["Ag", "4i", 0, 0, 0.3536], ["O", "2d", 0.5, 0, 0.5], ["F", "4j", 0.5, 0, 0.1968]]}}, "notes_on_the_results": {"notes": ["The crystal's relaxation began in space group Immm with 6 atoms in the primitive cell, and didn't keep that symmetry.", "Through its 2 O and 4 F, each Ag shares edges with 12 Ag, and corners with 6 Ag (Ag–O/F–Ag 156 to 175°).", "Another structure of this formula, one from Alexandria in space group Pnma, lies 3 meV per atom above the crystal, which counts as a tie, and its volume is about 3% smaller.", "Against the structure on which the magnetic orders were first compared, the lowest one's relaxation shifts atoms by up to 0.33 Å.", "Without a U, the gap in r²SCAN of a compound with moments on an open d shell can be several times too narrow."]}, "run_times": {"relaxation_and_ground_state": ["The learned potential PET-MAD, first guess at the structure, which DFT may not use (6 atoms): 12 s on 4 vCPUs (AMD EPYC).", "r²SCAN single point, 15 runs: from 6 s (6 atoms, 120 k-points, spin-polarised) to 33 s (12 atoms, 120 k-points, spin-polarised, light settings) on 4 vCPUs (AMD EPYC), summing to 2.6 min.", "r²SCAN single point, 5 runs (spin-polarised): from 9 s (12 atoms, 144 k-points, light settings) to 60 s (24 atoms, 480 k-points) on 16 vCPUs, summing to 2.1 min.", "r²SCAN relaxation, 6 runs: from 11 s (6 atoms, 480 k-points, spin-polarised, 7 steps) to 1.9 min (24 atoms, 120 k-points, spin-polarised, 15 steps) on 16 vCPUs (AMD EPYC), summing to 4.2 min.", "r²SCAN single point with band energies, 3 runs (24 atoms, 480 k-points, spin-polarised): from 68 s (bands at 15 k-points) to 92 s (bands at 138 k-points) on 16 vCPUs (AMD EPYC), summing to 4.0 min.", "Together these used 2.9 vCPU-hours."]}}